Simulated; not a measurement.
{"formula": "V4FeRu3", "space_group": "Pmmm", "property": "plasma frequency and Fermi velocity", "method": {"name": "r²SCAN", "program": "The DFT code and BoltzTraP2 26.3.1", "known_error": "In our tests on 28 metals, its plasma frequencies missed the measured ones by 13% in the median and were mostly too high, most of all in the magnets Fe and FeSn, at 1.7 and 2.6 times the measured."}, "notes": ["BoltzTraP2 interpolated the bands from 832 irreducible k-points. The sums over the Fermi surface are at 300 K, without spin–orbit coupling. The plasma frequency is Drude's, unscreened. All electrons are taken to have one mean free path λ, which isn't calculated. Correlations that make electrons heavier are left out.", "These are the figures of the magnetic order that is given, and can change much with that order.", "The remaining notes are on the crystal's structure and ground state.", "r²SCAN puts the magnetic metals Cr, Fe and Co too low in energy beside many of their compounds, so one that has been made can seem unstable, most of all where that element is among its competing phases.", "r²SCAN can give a metal moments that are too large, or that the real one lacks, and can choose the wrong order."], "structure": {"cell": {"a": 2.972, "b": 4.218, "c": 8.399}, "sites": [["V", "1a", 0, 0, 0], ["V", "1c", 0, 0, 0.5], ["V", "2r", 0, 0.5, 0.2416], ["Fe", "1f", 0.5, 0.5, 0], ["Ru", "1h", 0.5, 0.5, 0.5], ["Ru", "2s", 0.5, 0, 0.2487]], "relaxed_in": "r²SCAN", "starting_structure": "a calculated one from the Alexandria database"}, "values": {"plasma_frequency_eV": 4.55, "rms_fermi_velocity_1e5_m_per_s": 3.25, "resistivity_times_mean_free_path_1e-16_ohm_m2": 8.41, "lowest_plasma_frequency_eV": 3.87, "highest_plasma_frequency_eV": 4.89, "resistivity_times_mean_free_path_along_best_axis_1e-16_ohm_m2": 7.29, "resistivity_times_mean_free_path_along_worst_axis_1e-16_ohm_m2": 11.8, "spin_polarisation_of_current_percent": -24}, "ground_state": {"method": "r²SCAN", "program": "dft", "energy_above_hull_meV_per_atom": 57, "magnetic_order": "ferrimagnetic"}, "notes_on_the_results": {"notes": ["The plasma frequency is 4.89 eV along a, 4.83 along b and 3.87 along c, with a root mean square of 4.55.", "The resistivity times λ is 7.29 × 10⁻¹⁶ Ω m² along b, 7.40 along a and 11.8 along c, with a harmonic mean of 8.41.", "The mean plasma frequency is 2.80 eV for the majority spin and 3.59 eV for the minority spin, which add in squares. In these sums the two spins have 0.26 and 0.73 states per eV and atom, with root-mean-square velocities of 3.90 and 2.98 × 10⁵ m/s. With one relaxation time, the current's spin polarisation is 24%, in favour of the minority spin."]}, "run_times": {"this_property": ["r²SCAN single point with band energies, 6 runs (8 atoms, 1,008 k-points, spin-polarised): from 20 s (bands at 138 k-points) to 26 s (bands at 320 k-points) on 16 vCPUs (AMD EPYC), summing to 2.3 min.", "BoltzTraP2, band interpolation and Boltzmann transport, 3 runs (8 atoms, 27 bands): from 9 s (336 irreducible k-points) to 19 s (832 irreducible k-points) on 4 vCPUs (AMD EPYC), summing to 40 s.", "Together these used 39 vCPU-minutes."]}}